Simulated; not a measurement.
{"formula": "KTlSe3", "space_group": "Cmc2_1", "property": "spin–orbit splittings at the band edges", "method": {"name": "r²SCAN with spin–orbit coupling", "program": "dft", "known_error": "In our tests on 11 semiconductors with no atom heavier than tellurium, r²SCAN's split-off energies were typically 5% under the measured ones (in Carrier and Wei, arXiv:cond-mat/0403409), while its gaps are usually too narrow, and its spin splittings have had only one test against measurement (Sakano et al., arXiv:1205.3005)."}, "notes": ["The bands, and so the gap, were made self-consistent with spin–orbit coupling, with no atom moved.", "Coordinates of k are in the reciprocal axes of the conventional cell.", "The remaining notes are on the crystal's structure and ground state.", "Without spin–orbit coupling, a narrow gap in r²SCAN+rVV10 of a compound of Sb, Te, Hg or Tl can be too wide as well as too narrow.", "With spin–orbit coupling a gap in r²SCAN+rVV10 is usually too narrow, so it needn't be nearer the real one than the gap without."], "structure": {"cell": {"a": 7.554, "b": 10.294, "c": 7.491}, "sites": [["K", "4a", 0, 0.0964, 0], ["Tl", "4a", 0, 0.4228, 0.1972], ["Se", "4a", 0, 0.217, 0.5644], ["Se", "8b", 0.2438, 0.1598, 0.3741]], "relaxed_in": "r²SCAN+rVV10", "starting_structure": "a calculated one, made by putting other elements into a structure from the Materials Project or the Crystallography Open Database and relaxing it with the learned potential PET-OMat"}, "values": {"r²SCAN_gap_without_the_coupling_eV": 0.57, "r²SCAN_gap_with_the_coupling_eV": 0.44, "valence_top_at": "near k = (0.02, 0.81, 0.33)", "conduction_bottom_at": "near k = (0, 0.43, 0)", "valence_spin_splitting_meV": 14, "conduction_spin_splitting_meV": 160}, "ground_state": {"method": "r²SCAN+rVV10", "program": "dft", "energy_above_hull_meV_per_atom": 22, "magnetic_order": "none"}, "notes_on_the_results": {"notes": ["Without the coupling, neither edge is a threefold level that lies clear of the other bands, so no split-off energy is given.", "Spins at the valence edge: the band's two branches lie 14 meV apart. The edge lies 0.182 Å⁻¹ from the zone-boundary point k = (0, 1, 0.5), where time reversal makes them meet, and 93 meV higher than the band there. That is more than the splitting, so the edge has been moved by something else, and no linear coefficient describes it.", "Spins at the conduction edge: the band's two branches lie 163 meV apart, with their spins along [1 0 0]. The edge is a valley away from the k-points at which time reversal makes them meet, so it has no linear coefficient. Of such points the band comes nearest to the edge at Γ, 163 meV higher, near which its branches part by 2αk, with α of 0.41 eV Å along [1 0 0], 0.18 along [0 1 0], and next to nothing at right angles to both."]}, "run_times": {"this_property": ["r²SCAN single point, 2 runs (10 atoms): 6 s (36 k-points) and 25 s (128 k-points) on 4 vCPUs.", "r²SCAN single point with band energies (10 atoms, 72 k-points, bands at 103 k-points): 32 s on 16 vCPUs (Intel Xeon).", "r²SCAN single point with band energies, 3 runs (10 atoms, 72 k-points): from 9 s (bands at 11 k-points) to 15 s (bands at 34 k-points) on 4 vCPUs (AMD EPYC), summing to 38 s.", "r²SCAN+SOC single point with band energies (10 atoms, 60 k-points, with a search for the band edges over many further k-points): 60 s on 16 vCPUs (Intel Xeon).", "Together these used 29 vCPU-minutes."]}}